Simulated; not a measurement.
{"formula": "Ag2ZrSeS2", "space_group": "C2/m", "property": "spin–orbit splittings at the band edges", "method": {"name": "r²SCAN with spin–orbit coupling", "program": "dft", "known_error": "In our tests on 11 semiconductors with no atom heavier than tellurium, r²SCAN's split-off energies were typically 5% under the measured ones (in Carrier and Wei, arXiv:cond-mat/0403409), while its gaps are usually too narrow, and its spin splittings have had only one test against measurement (Sakano et al., arXiv:1205.3005)."}, "notes": ["The bands, and so the gap, were made self-consistent with spin–orbit coupling, with no atom moved.", "The crystal has an inversion, which with time reversal keeps every level twofold, so no band's spins are split.", "Coordinates of k are in the reciprocal axes of the conventional cell.", "The remaining notes are on the crystal's structure and ground state.", "r²SCAN puts Cu's and Ag's filled d levels too high, so such a compound's gap is typically 0.6 to 1.1 eV too narrow, and can close."], "values": {"r²SCAN_gap_without_the_coupling_eV": 1.17, "r²SCAN_gap_with_the_coupling_eV": 1.16, "valence_top_at": "near k = (0, 0.14, 0.01)", "conduction_bottom_at": "zone-boundary point k = (0, 0, 0.5)", "valence_spin_splitting_meV": 0, "valence_spin_splitting_coefficient_α_eV_Å": 0, "conduction_spin_splitting_meV": 0, "conduction_spin_splitting_coefficient_α_eV_Å": 0}, "structure": {"cell": {"a": 19.573, "b": 3.894, "c": 7.227, "beta": 90.34}, "sites": [["Ag", "4i", 0.024, 0, 0.1871], ["Ag", "4i", 0.3045, 0, 0.5083], ["Zr", "4i", 0.3524, 0, 0.9356], ["Se", "4i", 0.2392, 0, 0.1983], ["S", "4i", 0.1029, 0, 0.8711], ["S", "4i", 0.4197, 0, 0.654]], "relaxed_in": "r²SCAN", "starting_structure": "a calculated one from the Open Quantum Materials Database"}, "ground_state": {"method": "r²SCAN", "program": "dft", "energy_above_hull_meV_per_atom": 78, "magnetic_order": "none"}, "notes_on_the_results": {"notes": ["Without the coupling, neither edge is a threefold level that lies clear of the other bands, so no split-off energy is given."]}, "run_times": {"this_property": ["r²SCAN+SOC single point with band energies (12 atoms, 36 k-points, with a search for the band edges over many further k-points): 14 s on 16 vCPUs (AMD EPYC)."]}}